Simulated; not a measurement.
{"material": "amorphous Si₄O₅N₂", "defect": "interstitial Cl", "method": "These results are calculated by density functional theory, in the hybrid HSE06 unless a key names another functional. The film is modelled by 6 periodic cells, with no surface, which were chosen from 32 for a low energy, a wide gap and few dangling bonds. First learned NEP potentials quenched them from the melt at about 4 K/ps and a chosen density, with springs against gas molecules, and the learned PET-MAD-S 1.6 annealed those. r²SCAN then aged each by keeping whichever of over 100 local disturbances lowered it, and r²SCAN+rVV10 relaxed it to zero stress. Plain r²SCAN then relaxed its atoms once more. Each site is a random hollow of a cell. The film only relaxes about the defect, and isn't melted or annealed with it, so an impurity that was there during growth may be bonded otherwise. The search can move the defect by a bond or more, and to another place at each charge. Our plane-wave PAW DFT code relaxed each charge at fixed volume and spin, first in r²SCAN (500 eV) from distorted starts and from the neighbouring charges' structures, and then in HSE06 (450 eV) from the best of those, at the k-point (¼, ¼, ¼), with Γ too for the band edges. Spin–orbit coupling and zero-point motion are left out. Charged cells have Kumagai and Oba's correction, and vertical levels that of Gake et al., both in our own code, with the film's dielectric constants from perturbation theory in r²SCAN, at Γ in one to three of its cells.", "known_error": "In our tests, mostly on vacancies, H and main-group guests in oxides and nitrides, a site's thermodynamic level in HSE06 moved by 0.05 eV in VASP at the same structures (root mean square), by 0.2 in a cell four times as large, and by 0.2 with 60% more starts, which moved a mean of six sites by 0.1. Most hardly moved, and a few by 1 eV or more. Those starts moved HSE06's vertical levels by 0.4 eV, and formation energies in both HSE06 and r²SCAN by 0.2, apart from two sites in Si₃N₄. Where we compared them, HSE06's gaps of such cells lay from about 1.5 eV under measured ones (SiO₂ and AlN) to about 1 over (Nb₂O₅), so whether a level near an edge is in a real film's gap isn't settled.", "check_against_measurements": "We found no measured level of an identified defect in an amorphous nitride. In HSE06, eleven vertical levels in amorphous oxides were 0.9 eV from measured absorption, photoemission and detrapping energies (root mean square), which misses our bar of 0.6, though an absorption also has the attraction that these leave out. The error in a change was 1.2 eV, against 2.1 for predicting none. HSE06's thermodynamic levels in two silicate glasses failed against redox potentials in melts: under 80% of pairs were in order, and changes were worse than predicting none. A melt compensates each charge and these cells don't, and the errors follow the defect's charge, by about 1 eV for each unit.", "warnings": ["Some of these results are doubtful; see the notes after them."], "definitions": "A level is the Fermi level at which two relaxed charges are equal in energy, whatever barrier lies between them. A vertical level keeps the atoms of its first charge, and has no attraction between electron and hole. Each method's edges are its own highest filled and lowest empty levels of the same cell with nothing added. They can be tail states, and they and the film's own traps can lie on the miscoordinated atoms that a fast quench leaves. U is the level at which a charge gains an electron less that at which it loses one. It is given only at sites where every carrier is on or beside the defect, so its mean needn't be the difference of the mean levels. A carrier counts as spread if under about half of it lies in a sphere of 15 atoms' volume. So small a cell can't hold a shallow, hydrogen-like state. A state with no unpaired electron is spin-restricted. Each method has its own state of each charge, which is the lowest that it found, except that one with a spread carrier has to be 0.7 eV lower to count, and one with a carrier trapped elsewhere 0.5 eV. Charges that weren't tried can be lower, as the film itself can trap further carriers. A bond is any contact within 0.45 Å of the covalent radii's sum that no third atom bridges at over 80°. Formation energies have the Fermi level at the method's own valence edge, and exchange atoms with Cl₂ molecules. They leave out what the glass itself gained, where undoing the defect shows a gain. An atom's spin or share is that in its Voronoi cell.", "charges_tried": ["+1", "0", "−1"], "site": "5 of 6", "place_angstrom": [9.99, 2.27, 5.61], "the_host_cells_atoms_by_number_of_bonds_in_r2scan": {"N": {"2": 1, "3": 19}, "O": {"2": 49, "3": 1}, "Si": {"4": 40}}, "structure_before_relaxing_made_from_the_r2scan_host": {"lattice_angstrom": [[11.436, -0.091, 0.064], [-0.092, 11.406, 0.148], [0.065, 0.148, 11.152]], "positions_angstrom": {"N1": [10.45, 8.49, 7.92], "N2": [9.74, 11.21, 1.17], "N3": [2.96, 6.52, 1.05], "N4": [5.6, 7.33, 1.32], "N5": [2.16, 5.39, 9.82], "N6": [3.51, 3.82, 0.92], "N7": [4.33, 5.38, 3.16], "N8": [11.22, 1.05, 9.98], "N9": [2.45, 9.31, 1.1], "N10": [0.33, 5.61, 5.06], "N11": [7.03, 7.51, 9.93], "N12": [4.31, 1.19, 1.29], "N13": [8.2, 6.93, 7.5], "N14": [7.2, 0.73, 1.1], "N15": [5.28, 9.98, 1.99], "N16": [6.26, 11.31, 6.02], "N17": [2.19, 2.65, 9.19], "N18": [9.1, 6.66, 4.91], "N19": [1.09, 6.95, 7.54], "N20": [9.8, 6.37, 9.81], "O21": [4.19, 5.6, 5.84], "O22": [6.23, 3.07, 0.58], "O23": [2.22, 8.06, 9.94], "O24": [4.86, 5.73, 10.52], "O25": [0.94, 4.33, 7.57], "O26": [7.29, 8.11, 3.23], "O27": [6.69, 2.39, 7.07], "O28": [11.41, 8.08, 5.4], "O29": [8.11, 5.45, 2.86], "O30": [5.93, 6.0, 7.82], "O31": [3.61, 6.83, 8.09], "O32": [10.62, 11.05, 7.28], "O33": [7.74, 1.95, 4.75], "O34": [1.38, 9.65, 6.94], "O35": [5.77, 0.77, 3.4], "O36": [5.89, 3.79, 4.95], "O37": [8.21, 4.31, 6.11], "O38": [3.22, 10.98, 3.24], "O39": [0.96, 0.05, 1.4], "O40": [11.27, 3.72, 9.96], "O41": [10.38, 4.05, 3.48], "O42": [2.35, 0.18, 10.29], "O43": [8.47, 3.08, 1.95], "O44": [10.83, 7.11, 2.96], "O45": [11.01, 2.24, 1.1], "O46": [3.73, 8.16, 3.11], "O47": [1.71, 4.38, 3.02], "O48": [0.44, 7.33, 0.61], "O49": [10.23, 5.76, 7.17], "O50": [0.22, 10.03, 10.8], "O51": [4.71, 2.51, 9.94], "O52": [1.6, 0.58, 7.84], "O53": [6.08, 8.7, 7.55], "O54": [3.87, 2.71, 3.37], "O55": [4.31, 1.54, 7.54], "O56": [10.2, 5.16, 1.26], "O57": [7.99, 11.05, 3.52], "O58": [0.58, 2.87, 4.9], "O59": [8.27, 10.01, 7.29], "O60": [7.67, 9.54, 1.24], "O61": [1.11, 0.33, 5.26], "O62": [4.05, 4.14, 7.96], "O63": [9.16, 7.47, 0.86], "O64": [9.38, 10.39, 9.61], "O65": [6.46, 6.28, 4.73], "O66": [7.49, 5.68, 11.44], "O67": [6.15, 11.28, 8.44], "O68": [10.83, 0.9, 3.4], "O69": [8.9, 2.52, 10.7], "O70": [1.83, 1.58, 3.05], "Si71": [0.71, 1.43, 4.19], "Si72": [5.82, 1.01, 7.18], "Si73": [3.29, 4.06, 2.65], "Si74": [7.16, 3.13, 5.7], "Si75": [1.98, 7.77, 0.42], "Si76": [6.14, 6.56, 11.08], "Si77": [6.46, 8.71, 1.93], "Si78": [10.53, 6.76, 1.38], "Si79": [0.43, 4.24, 4.03], "Si80": [8.2, 10.95, 1.85], "Si81": [5.21, 5.24, 4.64], "Si82": [10.77, 6.86, 4.54], "Si83": [9.67, 10.0, 8.05], "Si84": [0.43, 5.59, 6.76], "Si85": [7.76, 6.69, 3.84], "Si86": [3.83, 2.69, 8.61], "Si87": [10.4, 10.98, 10.72], "Si88": [9.7, 7.01, 8.34], "Si89": [2.21, 6.85, 8.86], "Si90": [10.54, 2.49, 10.7], "Si91": [0.77, 11.15, 6.87], "Si92": [4.67, 2.62, 0.38], "Si93": [5.69, 0.29, 1.81], "Si94": [3.62, 9.64, 2.38], "Si95": [8.71, 5.83, 6.33], "Si96": [0.4, 8.38, 6.9], "Si97": [3.38, 1.22, 2.77], "Si98": [1.27, 4.06, 9.17], "Si99": [7.68, 2.35, 0.74], "Si100": [6.68, 10.19, 7.3], "Si101": [4.44, 5.62, 7.44], "Si102": [7.05, 0.5, 4.37], "Si103": [8.53, 6.79, 10.74], "Si104": [6.75, 7.35, 8.24], "Si105": [4.18, 6.84, 2.22], "Si106": [1.48, 10.52, 0.4], "Si107": [1.43, 1.13, 9.33], "Si108": [9.27, 4.42, 2.36], "Si109": [3.35, 5.38, 11.11], "Si110": [11.04, 0.76, 1.8], "Cl111": [9.99, 2.27, 5.61]}}, "gap_in_hse06_ev": 5.08, "gap_in_r2scan_ev": 4.14, "levels": [{"charges": "+1/0", "above_valence_edge_in_hse06_ev": 0.48, "below_conduction_edge_in_hse06_ev": 4.6, "above_valence_edge_in_r2scan_ev": -0.4}, {"charges": "0/−1", "above_valence_edge_in_hse06_ev": 0.93, "below_conduction_edge_in_hse06_ev": 4.16, "above_valence_edge_in_r2scan_ev": 0.42}], "vertical_levels": [{"from_charge": "+1", "to_charge": "0", "above_valence_edge_in_hse06_ev": 5.11, "below_conduction_edge_in_hse06_ev": -0.03, "notes_on_hse06": ["Here it lies within the conduction band."]}, {"from_charge": "0", "to_charge": "−1", "above_valence_edge_in_hse06_ev": 2.08, "below_conduction_edge_in_hse06_ev": 3.0}], "u_by_charge_in_hse06_ev": {"0": 0.45}, "states_in_hse06": [{"charge": "+1", "unpaired_electrons": 0, "carriers": "on or beside the defect", "lowest_of_the_charges_tried_at_fermi_levels": "below 0.48 eV", "formation_energy_in_hse06_ev": 0.95, "formation_energy_in_r2scan_ev": 1.38, "correction_included_in_hse06_ev": 0.4, "bonds_of_the_added_Cl": "N at 1.73 Å", "new_bonds_between_anions": ["N8–Cl111 at 1.73 Å"], "other_minima": [{"uncorrected_energy_over_this_in_hse06_ev": 0.09, "unpaired_electrons": 2, "carriers": "some trapped elsewhere in the film"}, {"uncorrected_energy_over_this_in_hse06_ev": 0.17, "unpaired_electrons": 2, "carriers": "some trapped elsewhere in the film"}], "unpaired_electrons_tried_in_either_method": [0, 2], "starts": {"HSE06": 4, "r²SCAN": 26}, "largest_force_ev_per_angstrom": 0.012, "relaxed_positions_of_atoms_that_moved_over_0.15_angstrom": {"N2": [9.71, 11.32, 1.01], "N8": [11.27, 0.86, 9.63], "O22": [6.13, 3.17, 0.75], "O32": [10.71, 10.89, 7.15], "O39": [0.98, 0.29, 1.07], "O40": [11.37, 3.9, 10.13], "O42": [2.33, 0.0, 10.03], "O43": [8.32, 3.04, 2.23], "O44": [10.83, 6.78, 2.93], "O45": [10.96, 2.42, 1.14], "O52": [1.69, 0.63, 7.54], "O56": [10.09, 4.87, 1.17], "O58": [0.53, 2.73, 4.86], "O61": [1.08, 0.14, 5.05], "O68": [10.84, 0.84, 3.22], "O69": [8.82, 3.08, 10.95], "Si71": [0.68, 1.32, 4.06], "Si90": [10.33, 3.59, 11.27], "Si91": [0.84, 11.05, 6.71], "Si99": [7.57, 2.48, 0.88], "Si107": [1.51, 1.04, 9.09], "Si108": [9.15, 4.36, 2.55], "Si110": [11.02, 0.86, 1.61], "Cl111": [10.19, 1.74, 8.61]}}, {"charge": "0", "unpaired_electrons": 1, "carriers": "on or beside the defect", "lowest_of_the_charges_tried_at_fermi_levels": "above 0.48 eV and below 0.93 eV", "formation_energy_in_hse06_ev": 1.43, "formation_energy_in_r2scan_ev": 0.98, "bonds_of_the_added_Cl": "none", "atoms_with_most_spin": [{"atom": "Cl111", "spin": 0.85}, {"atom": "O32", "spin": 0.1, "from_the_added_atom_angstrom": 2.6, "bonds": "Si at 1.63, Si at 1.63 Å"}], "unpaired_electrons_tried_in_either_method": [1], "starts": {"HSE06": 1, "r²SCAN": 20}, "largest_force_ev_per_angstrom": 0.016, "relaxed_positions_of_atoms_that_moved_over_0.15_angstrom": {"Cl111": [9.78, 2.0, 7.32]}}, {"charge": "−1", "unpaired_electrons": 0, "lowest_of_the_charges_tried_at_fermi_levels": "above 0.93 eV", "formation_energy_in_hse06_ev": 2.36, "formation_energy_in_r2scan_ev": 1.4, "correction_included_in_hse06_ev": 0.21, "bonds_of_the_added_Cl": "Si at 2.29 Å", "unpaired_electrons_tried_in_either_method": [0], "starts": {"HSE06": 3, "r²SCAN": 12}, "largest_force_ev_per_angstrom": 0.02, "relaxed_positions_of_atoms_that_moved_over_0.15_angstrom": {"O40": [11.39, 3.77, 10.05], "O45": [10.84, 2.25, 0.88], "O68": [10.82, 0.99, 3.24], "Si90": [10.39, 2.49, 10.34], "Si110": [11.0, 0.85, 1.63], "Cl111": [9.72, 2.56, 8.15]}}], "notes_on_the_results": {"warnings": ["HSE06 often shares a hole between two O in silica, as at five of our six sites of Al there, where spin resonance finds it on one."]}}